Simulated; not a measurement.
{"formula": "Ti2NiZn3", "space_group": "P6/mmm", "property": "optical response and colour of a metal", "method": {"name": "r²SCAN", "program": "dft", "known_error": "In our tests on 21 metals, its reflectance near 633 nm missed the measured one by 4 percentage points in the median, but by 19 to 28 in copper, TiN and AuAl₂, and in an earlier test by 38 in VN."}, "notes": ["The spectrum is that of independent particles, without local fields or spin–orbit coupling. The free electrons' damping isn't calculated, but taken as 0.1 eV. The transitions between bands are smeared by 0.1 eV, and their lifetimes, which would smooth peaks and dips, are left out.", "A reflectance is a flat surface's at normal incidence, and the colour is that of its mirror reflection in daylight. They and ε are means over polarisations. The film is free-standing and has that mean ε, and the sunlight is AM1.5G. The sphere is far smaller than the wavelength, and a value for a range is a mean over photon energy.", "These are the figures of the magnetic order that is given, and can change much with that order. The plasma energy and colour can be far off if the moments are false.", "The lowest plasmon is taken as the first energy at which ε₁ rises through zero with an ε₂ under 2, or under 5 if that zero is sharp. The strongest peak of energy loss can lie far higher. Over 8 eV ε₁ often grazes zero, so the plasmon can be many eV wide, and another zero could have counted. Its energy hasn't been tested against measurement.", "The remaining notes are on the crystal's structure and ground state.", "r²SCAN can give a metal moments that are too large, or that the real one lacks, and can choose the wrong order."], "values": {"unscreened_plasma_energy_of_free_electrons_eV": 3.18, "least_unscreened_plasma_energy_over_polarisations_eV": 2.49, "polarisation_of_plasmon_and_onset": "along c", "lowest_plasmon_eV": 14.96, "interband_onset_eV": null, "reflectance_percent": {"450 nm": 53, "550 nm": 57, "633 nm": 59, "650 nm": 60}, "permittivity_at_633_nm": {"ε1": -4.0, "ε2": 22}, "interband_ε2": {"0.5 eV": 50, "0.75 eV": 42, "1 eV": 38, "1.25 eV": 33, "1.5 eV": 29, "2 eV": 20, "3 eV": 13, "5 eV": 11}, "plasmonic_quality_−ε1/ε2_at_633_nm": 0.18, "colour_CIELAB": {"L*": 80, "a*": -1, "b*": 4, "C*": 4}, "sunlight_absorbed_by_an_opaque_piece_percent": 41, "daylight_through_a_10_nm_film_percent": 22, "width_of_hyperbolic_range_eV": 0.0, "absorption_of_a_small_sphere_in_water_um2_per_um3": {"400 to 700 nm": 16, "700 to 1350 nm": 4.4}, "mean_interband_ε2_from_800_to_2500_nm": 37}, "structure": {"cell": {"a": 8.394, "c": 2.786}, "sites": [["Ti", "1a", 0, 0, 0], ["Ti", "3f", 0.5, 0, 0], ["Ni", "2d", "1/3", "2/3", 0.5], ["Zn", "6m", 0.1683, 0.3366, 0.5]], "relaxed_in": "r²SCAN", "starting_structure": "a calculated one from the Alexandria database"}, "ground_state": {"method": "r²SCAN", "program": "dft", "energy_above_hull_meV_per_atom": 96, "magnetic_order": "ferrimagnetic"}, "notes_on_the_results": {"notes": ["The free electrons' plasma energy is 3.18 eV (2.5 across c and 4.2 along c). The plasmon is given for light polarised along c, where the crystal conducts best. That polarisation's ε₁ first rises through zero at 3.95 eV, but with an ε₂ of 8.0 that is too damped to count as a plasmon. The lowest zero that is sharp, or has little loss, is the plasmon at 14.96 eV.", "Up to 8 eV, the mean ε₂ of the transitions between bands has a local peak of 12 at 4.8 eV. For light polarised along c, the ε₂ of the transitions between bands is already over 1 at 0.3 eV, the lowest energy that is looked at, so no onset is given. A clear window, in which it stays under 1 just above the plasmon, is looked for only where the plasmon lies under 5 eV.", "At 633 nm, depending on the polarisation, it reflects 56% across c and 66% along c, a contrast of 10 points.", "Between 0.5 and 5 eV, a small sphere of it in water absorbs with its most prominent peak at 3.76 eV, where its cross-section for each volume is 43 μm² per μm³ and ε is −1.6 + 8.6i for the polarisation that absorbs most. The sphere's plasmon needs ε₁ near −3.5 and a small ε₂.", "From 0.59 eV to 1.90 eV, ε₁ is negative for one polarisation and positive for another, and that is the widest of several such stretches. But to count as hyperbolic it has to be larger in size than ε₂ in both, and no such range is 0.05 eV wide. Within that stretch it comes nearest at 0.86 eV, where ε is 10 + 36i across c and −13 + 47i along c."]}, "run_times": {"this_property": ["r²SCAN single point with independent-particle optics (12 atoms, 648 k-points, 165 bands, k·p interpolation between the k-points, spin-polarised): 64 s on 16 vCPUs (AMD EPYC)."]}}